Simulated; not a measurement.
{"formula": "C44H26", "space_group": "P-1", "property": "relaxed structure and formation energy", "method": {"name": "r²SCAN+rVV10", "program": "dft", "known_error": "On molecular and organic crystals with hydrogen in our tests, none with a Hubbard U, it put 14 formation energies 0.1 eV per atom below their measured enthalpies, and made volumes 5% too small, on average. Its competing phases and elements may have used any of our builds. Put on one zero, their energies agreed within 0.13 meV per atom in nine of ten, but about one magnetic run in fifty ended in another state."}, "notes": ["The hull is built from a list of measured and predicted phases of these elements, in the same method. Most of those were relaxed by a learned potential and then loosely by DFT, which in a few left the potential's cell as it was.", "The formation energy leaves out zero-point energy, which matters with so much hydrogen.", "The cohesive energy is relative to free atoms, and not to free molecules.", "An organic compound can lie far above the hull and still keep, since its bonds change only over high barriers.", "The groups are judged by their atoms' distances, and leave out bonds to metals.", "A label such as C1 counts that element's sites, in the structure's order.", "The formation energy is relative to graphite and H₂ molecules.", "Our list of phases has no other structure of this formula, so none was compared."], "caution": "Some of these results are doubtful; see the notes after them.", "values": {"formation_energy_eV_per_atom": 0.021, "energy_above_hull_meV_per_atom": 141, "cohesive_energy_eV_per_atom": 5.69, "band_gap_eV": 1.95, "gap_is_direct": false, "least_direct_gap_eV": 1.97, "density_g_per_cm3": 1.43, "volume_Å3_per_atom": 9.23, "magnetic_order": "none", "covalent_groups_of_non_metals_per_formula_unit": {"C44H26": 1}, "dimensions_of_bonding": 0, "is_polar": false, "nearest_neighbours_Å": {"C–H": 1.08, "C–C": 1.36}, "neighbours": {"C1, C5, C6, C7, C10, C12, C14, C16, C17, C18, C19, C20 and C22": "1 H at 1.08 to 1.09 Å and 2 C at 1.36 to 1.43 Å (C–C–C 120 to 122°)", "C2, C3, C4, C8, C9, C11, C13, C15 and C21": "3 C at 1.40 to 1.48 Å", "H1, H2, H3, H4, H5, H6, H7, H8, H9, H10, H11, H12 and H13": "1 C at 1.08 to 1.09 Å"}, "lowest_mixture_of_other_formulas": [{"formula": "C", "share_of_atoms": 0.536}, {"formula": "CH4", "space_group": "I-43m", "share_of_atoms": 0.464, "formation_energy_eV_per_atom": -0.258, "structure_is_from": "the Materials Project"}], "energy_above_that_mixture_meV_per_atom": 141}, "measured": ["Measured at an unlisted temperature: a = 8.094 Å, b = 8.723 Å, c = 10.669 Å, α = 99.13°, β = 90.44° and γ = 114.94° (Kwon et al., New Journal of Chemistry, 2013; COD 7053153). The relaxed volume is 3.8% smaller. In the measured cell, the relaxed fractional coordinates put every atom but H within 0.07 Å of its measured place, and every H within 0.23 Å. A measured place of H is often rough, above all where it was found with X-rays, which hardly see H and put it too near the atom that it is bonded to.", "Measured: volume 9.60 Å³/atom (296 K, diffraction)."], "structure": {"cell": {"a": 7.841, "b": 8.61, "c": 10.649, "alpha": 99.08, "beta": 90.6, "gamma": 113.99}, "sites": [["C", "2i", 0.0138, 0.1384, 0.3349], ["C", "2i", 0.0128, 0.4886, 0.7931], ["C", "2i", 0.0359, 0.4139, 0.2852], ["C", "2i", 0.0436, 0.7702, 0.7455], ["C", "2i", 0.067, 0.6952, 0.2398], ["C", "2i", 0.1336, 0.2227, 0.4411], ["C", "2i", 0.1397, 0.5761, 0.9001], ["C", "2i", 0.1626, 0.5015, 0.3951], ["C", "2i", 0.1713, 0.8536, 0.8546], ["C", "2i", 0.189, 0.7791, 0.3448], ["C", "2i", 0.2098, 0.4062, 0.4763], ["C", "2i", 0.2159, 0.7544, 0.9302], ["C", "2i", 0.2405, 0.6853, 0.426], ["C", "2i", 0.2478, 0.1199, 0.0165], ["C", "2i", 0.2623, 0.0431, 0.8935], ["C", "2i", 0.3296, 0.4946, 0.5866], ["C", "2i", 0.3381, 0.2967, 0.0572], ["C", "2i", 0.3612, 0.7676, 0.537], ["C", "2i", 0.3746, 0.1511, 0.8141], ["C", "2i", 0.4043, 0.6734, 0.6166], ["C", "2i", 0.4514, 0.4057, 0.9782], ["C", "2i", 0.469, 0.3275, 0.8561], ["H", "2i", 0.0263, 0.766, 0.1784], ["H", "2i", 0.0407, 1.0012, 0.6897], ["H", "2i", 0.174, 0.1506, 0.5015], ["H", "2i", 0.1618, 0.0395, 0.0805], ["H", "2i", 0.1773, 0.5021, 0.9595], ["H", "2i", 0.2478, 0.9191, 0.3694], ["H", "2i", 0.3161, 0.8197, 1.0129], ["H", "2i", 0.3183, 0.3489, 0.1525], ["H", "2i", 0.3628, 0.4206, 0.6487], ["H", "2i", 0.393, 0.0957, 0.7192], ["H", "2i", 0.4174, 0.9073, 0.5616], ["H", "2i", 0.4397, 0.5964, 0.2076], ["H", "2i", 0.4952, 0.74, 0.7033]], "relaxed_in": "r²SCAN+rVV10", "before_relaxation": {"source": "a measured one from the Crystallography Open Database", "space_group": "P-1", "cell": {"a": 8.094, "b": 8.723, "c": 10.669, "alpha": 99.13, "beta": 90.44, "gamma": 114.94}, "sites": [["C", "2i", 0.01, 0.1378, 0.3312], ["C", "2i", 0.0156, 0.4913, 0.7921], ["C", "2i", 0.0322, 0.4121, 0.2839], ["C", "2i", 0.0468, 0.7711, 0.7475], ["C", "2i", 0.066, 0.6933, 0.2417], ["C", "2i", 0.1295, 0.221, 0.4359], ["C", "2i", 0.1423, 0.5779, 0.8978], ["C", "2i", 0.1596, 0.4991, 0.3937], ["C", "2i", 0.175, 0.8535, 0.8548], ["C", "2i", 0.186, 0.7753, 0.3455], ["C", "2i", 0.2068, 0.4052, 0.4719], ["C", "2i", 0.22, 0.7557, 0.9277], ["C", "2i", 0.2368, 0.6821, 0.4252], ["C", "2i", 0.2472, 0.1205, 0.0148], ["C", "2i", 0.2659, 0.0444, 0.8937], ["C", "2i", 0.3267, 0.4925, 0.5816], ["C", "2i", 0.3363, 0.2971, 0.0551], ["C", "2i", 0.3569, 0.7634, 0.5359], ["C", "2i", 0.3801, 0.1514, 0.8165], ["C", "2i", 0.4002, 0.6703, 0.6122], ["C", "2i", 0.4512, 0.405, 0.978], ["C", "2i", 0.472, 0.3277, 0.8577], ["H", "2i", 0.0357, 0.7571, 0.1915], ["H", "2i", 0.0361, 0.9812, 0.6901], ["H", "2i", 0.1621, 0.1578, 0.4853], ["H", "2i", 0.1738, 0.0518, 0.0692], ["H", "2i", 0.1747, 0.5157, 0.9484], ["H", "2i", 0.2365, 0.8946, 0.3655], ["H", "2i", 0.3044, 0.811, 0.9982], ["H", "2i", 0.3189, 0.3447, 0.1355], ["H", "2i", 0.3571, 0.4309, 0.6339], ["H", "2i", 0.3953, 0.1038, 0.7355], ["H", "2i", 0.408, 0.8826, 0.5579], ["H", "2i", 0.4512, 0.6043, 0.1957], ["H", "2i", 0.4796, 0.7271, 0.6851]]}}, "notes_on_the_results": {"notes": ["DFT reaches this structure both by itself and after a learned potential has taken the relaxation's first steps. No distortion of lower symmetry was looked for, except any that an order of spins or orbitals brings, so the crystal may be unstable against one.", "The strongest bonds, judged by their lengths, form separate C₄₄H₂₆ groups, and the shortest contact between those is H–H at 2.21 Å. Between atoms other than H it is C–C at 3.11 Å.", "No moments survive from a start with parallel spins.", "The band gap is indirect, from the zone-boundary point k = (0.5, −0.5, 0.5) to the zone-boundary point k = (0.5, 0, −0.5). The least direct gap lies at the zone-boundary point k = (0.5, 0, −0.5). Here k is in the reciprocal axes of the conventional cell.", "In our tests on crystals of molecules, so narrow a gap in r²SCAN+rVV10 was typically 25 to 40% narrower than HSE06's, which may itself be too narrow."]}, "run_times": {"relaxation_and_ground_state": ["The learned potential PET-MAD, first guess at the structure, which DFT may not use (70 atoms): 38 s on 4 vCPUs (Intel Xeon).", "r²SCAN+rVV10 single point, 2 runs (70 atoms, 18 k-points, spin-polarised): 25 to 27 s each on 16 vCPUs (Intel Xeon).", "r²SCAN+rVV10 relaxation, 5 runs (70 atoms): from 11 s (18 k-points, 2 steps) to 55 s (12 k-points, 11 steps) on 16 vCPUs, summing to 2.5 min.", "r²SCAN+rVV10 single point with band energies, 2 runs (70 atoms, 18 k-points): 20 s (bands at 53 k-points) and 21 s (bands at 78 k-points) on 16 vCPUs (AMD EPYC).", "Together these used 67 vCPU-minutes."]}}